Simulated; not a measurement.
{"formula": "TbAsS", "space_group": "Pnma", "property": "Bader charges", "method": {"name": "r²SCAN, with Bader's analysis of the density", "program": "our DFT code", "known_error": "In our tests on ten compounds of lanthanides with 4f in the core, our DFT code's charge on the lanthanide was 0.03 to 0.08 e higher than VASP's, and no other element's differed by more."}, "notes": ["A Bader charge is not an oxidation state: in a salt it's usually smaller, and in an alloy it also counts how the atoms share the space.", "Our own script averages the atoms' charges, and gives any maximum of the density on a bond between two like atoms of a non-metal or metalloid to those atoms.", "Electrons between the atoms, as in an electride, count as an atom's unless the density has a maximum there.", "The remaining notes are on the crystal's structure and ground state.", "Tb is calculated as trivalent, with its 4f electrons held in the core, so their moment and levels are left out. Its PAW file is pslibrary's, regenerated with an added f projector that was set by agreement with VASP."], "caution": "The crystal's structure or ground state is in some doubt; see the notes after the results.", "values": {"mean_charges_e": {"Tb": 1.86, "As": -0.54, "S": -1.32}, "mean_basin_volumes_Å3": {"Tb": 15.7, "As": 22.4, "S": 24.7}}, "structure": {"cell": {"a": 17.026, "b": 3.822, "c": 3.862}, "sites": [["Tb", "4c", 0.1456, 0.25, 0.2336], ["As", "4c", 0.0015, 0.25, 0.7145], ["S", "4c", 0.313, 0.25, 0.2363]], "relaxed_in": "r²SCAN", "starting_structure": "a calculated one from the Open Quantum Materials Database"}, "ground_state": {"method": "r²SCAN", "program": "our DFT code", "energy_above_hull_meV_per_atom": 0, "magnetic_order_without_4f_moments": "none"}, "notes_on_the_results": {"notes": ["The remaining notes are on the crystal's structure and ground state.", "Only estimates put some other structures of this formula higher, so one may still be lower. They rest on stored DFT results in VASP's r²SCAN, shifted by a fit to the scale of our DFT code's r²SCAN. Only the shift depends on structures that a learned potential relaxed.", "The ground state's bands, in r²SCAN, touch or overlap only slightly, and that functional can close a real gap."]}, "run_times": {"this_property": ["Our DFT code, r²SCAN single point with Bader charges (12 atoms, 324 k-points): 30 s on 4 vCPUs (AMD EPYC)."]}}